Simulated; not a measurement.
{"material": "amorphous Zr₆₅La₃₅ oxide", "family": "amorphous high-κ oxides", "design": {"base": "Zr", "second": "La", "second_percent": 35, "third": null, "third_percent": 0, "fourth": null, "fourth_percent": 0, "nitrogen": 0}, "nominal_atomic_percent": {"La": 12.39, "O": 64.6, "Zr": 23.01}, "method": "One cell of this glass, which learned potentials quenched from the melt and DFT then relaxed. One cell's values scatter about the glass's. Springs kept the hot anions from pairing. So fast a quench leaves more disorder than a real glass has, and the composition may really crystallise or unmix. VASP then calculated the cells in r²SCAN+rVV10 at one k-point, without spin. A cell counts as relaxed if no force is over 0.15 eV/Å. A learned potential proposes how the ions follow a strain or a field, and directions in which it slides are pinned. That can leave one cell's modulus a fifth too high. The moduli are Voigt's averages, an upper bound. Neighbours are counted within 1.32 times the cation's usual distance to its three nearest anions, and their means are over the cations. The mean bond length averages each kind of bond's median. The formation energy is from the elements' crystals and molecules, whose runs had their own cutoff and k-meshes, with no correction. The electrons' responses are plain r²SCAN's. The spectrum is of independent electrons on a finer mesh, with the empty bands raised by HSE06's shift. Tauc's line is fitted where α is 30,000 to 200,000 per cm, and no gap is given where it ends well below the cells' lowest transitions. The index is at 633 nm, from ε∞ in a finite field, with that spectrum's dispersion.", "check_against_measurements": {"summary": "Against measurements on dense films and bulk glasses of oxides and oxynitrides, this method's mean error, and its root-mean-square error in a change, were: density 1% low and 5% (45 cases); Young's modulus 18% low and 21% (29 cases); index 1% high and 3% (34 cases); dielectric constant κ 3% low and 37% (76 cases); Tauc gap 13% low and 23% (31 cases, and 1 with no value). Over amorphous materials of all sorts, they were 1% high and 2% for 50 bond lengths, and 1% high and 13% for 53 coordination numbers. No formation energy or thermal conductivity was compared.", "properties": {"density": {"bar": "met", "least_change_taken_as_resolved": "12%"}, "Young's modulus": {"bar": "missed, with an error in a change of 21% (23% among films), against a bar of 11% and 64% for predicting no change", "least_change_taken_as_resolved": "26%"}, "refractive index": {"bar": "missed, with an error in a change of 4.1% among films, against a bar of 3.5% and 19% for predicting no change", "least_change_taken_as_resolved": "7%"}, "dielectric constant κ": {"bar": "missed, with an error in a change of 37% (45% among films), against a bar of 15% and 90% for predicting no change", "least_change_taken_as_resolved": "57%"}, "Tauc gap": {"bar": "missed, with an error in a change of 23%, against a bar of 9% and 39% for predicting no change", "least_change_taken_as_resolved": "26%"}, "mean bond length": {"bar": "missed, with an error in a change of 2.7% among films, against a bar of 2% and 22% for predicting no change", "least_change_taken_as_resolved": "4%"}, "mean coordination number": {"bar": "missed, with an error in a change of 13% (15% among films), against a bar of 10% and 69% for predicting no change", "least_change_taken_as_resolved": "17%"}}}, "known_limit": "In the comparison with measurements, five of nine films with much La or Zr had a calculated κ of 1.6 to 1.8 times the measured one, though two of LaLuO₃ had a third too little. So a rise in κ that comes from adding either may not be real.", "atoms_in_the_cell": {"La": 12, "O": 64, "Zr": 23}, "density_g_per_cm3": 5.677, "youngs_modulus_gpa": 105.464, "mean_coordination": 6.714, "mean_bond_length_angstrom": 2.254, "formation_energy_ev_per_atom": -3.698, "static_dielectric_constant": 22.6, "refractive_index": 2.117, "tauc_gap_ev": 5.196, "bulk_modulus_gpa": 112.194, "shear_modulus_gpa": 39.255, "electronic_dielectric_constant": 4.338, "hse06_gap_between_levels_at_gamma_ev": 5.063, "failures": [], "structure_from_the_learned_potential": {"cubic_cell_side_angstrom": 11.216, "positions_angstrom": {"La": [[5.875, 8.331, 1.876], [7.18, 4.857, 0.472], [5.779, 10.139, 9.358], [0.81, 6.911, 3.768], [6.681, 4.396, 7.236], [7.7, 0.756, 6.779], [2.782, 9.727, 3.171], [2.624, 0.089, 10.861], [1.414, 4.386, 10.638], [10.188, 4.016, 7.009], [6.371, 8.593, 5.916], [7.598, 2.713, 3.588]], "O": [[5.703, 3.295, 10.687], [3.26, 2.527, 7.016], [4.587, 7.957, 10.249], [0.491, 0.072, 9.401], [5.89, 3.525, 2.225], [2.814, 6.315, 9.35], [6.598, 5.838, 9.507], [11.209, 2.561, 8.733], [3.698, 9.091, 1.214], [7.544, 7.636, 3.972], [8.641, 5.758, 7.726], [6.163, 1.596, 5.115], [3.551, 7.923, 7.287], [7.95, 0.045, 9.495], [5.57, 6.06, 1.575], [2.54, 2.355, 9.663], [7.451, 9.869, 2.505], [10.021, 9.239, 11.124], [5.749, 2.028, 7.733], [8.346, 9.793, 5.584], [6.955, 9.324, 11.191], [0.433, 5.229, 8.384], [1.181, 8.043, 1.606], [3.591, 10.627, 5.276], [4.19, 4.744, 4.59], [9.987, 7.579, 5.342], [8.854, 6.57, 10.938], [9.748, 0.97, 11.17], [6.582, 8.15, 8.301], [2.073, 9.273, 10.029], [0.54, 7.29, 10.257], [3.084, 6.582, 3.259], [3.258, 0.018, 8.058], [7.111, 1.093, 1.274], [2.866, 5.727, 0.707], [3.961, 0.708, 2.009], [9.931, 0.038, 7.323], [4.789, 8.303, 4.228], [0.805, 8.639, 7.544], [11.184, 5.402, 1.265], [1.171, 0.018, 6.531], [5.749, 10.643, 6.934], [0.805, 2.632, 6.176], [5.453, 6.382, 6.515], [10.732, 10.181, 4.657], [0.477, 1.644, 3.559], [0.778, 2.753, 1.165], [3.292, 1.995, 4.452], [10.621, 5.025, 4.384], [9.87, 7.615, 2.682], [1.755, 3.99, 3.429], [4.586, 4.578, 8.431], [9.557, 2.48, 2.315], [9.723, 10.657, 2.195], [9.264, 1.903, 5.295], [2.1, 5.71, 6.089], [8.652, 4.905, 2.529], [7.859, 4.579, 5.217], [3.465, 3.198, 1.35], [9.561, 8.586, 8.371], [4.767, 0.882, 10.462], [8.62, 2.603, 8.109], [2.102, 8.373, 5.075], [1.484, 0.181, 1.708]], "Zr": [[5.313, 1.916, 1.022], [8.205, 7.108, 9.067], [2.593, 9.734, 6.765], [3.81, 6.785, 5.21], [9.001, 9.267, 3.605], [9.731, 1.151, 9.152], [10.989, 0.937, 5.272], [10.176, 9.218, 6.484], [10.525, 7.357, 0.724], [4.528, 1.041, 6.108], [0.052, 9.263, 9.55], [4.848, 6.689, 8.714], [1.583, 6.686, 7.875], [10.808, 1.001, 1.654], [8.218, 10.727, 0.597], [8.744, 6.031, 4.171], [4.016, 4.992, 2.303], [4.526, 2.696, 9.144], [2.575, 3.699, 5.322], [1.586, 1.546, 7.917], [2.403, 1.993, 2.581], [10.868, 3.962, 2.608], [2.686, 7.684, 0.017]]}}, "structure_relaxed_by_dft": {"cubic_cell_side_angstrom": 11.189, "positions_angstrom": {"La": [[5.858, 8.304, 1.885], [7.177, 4.847, 0.453], [5.748, 10.107, 9.329], [0.827, 6.871, 3.738], [6.672, 4.389, 7.227], [7.671, 0.757, 6.761], [2.784, 9.718, 3.183], [2.622, 0.075, 10.846], [1.432, 4.342, 10.625], [10.158, 4.027, 6.995], [6.372, 8.575, 5.901], [7.569, 2.709, 3.576]], "O": [[5.729, 3.27, 10.645], [3.239, 2.539, 7.009], [4.583, 7.938, 10.228], [0.481, 0.079, 9.392], [5.84, 3.522, 2.233], [2.81, 6.278, 9.348], [6.598, 5.815, 9.458], [11.177, 2.567, 8.736], [3.683, 9.08, 1.208], [7.522, 7.621, 3.94], [8.629, 5.783, 7.685], [6.141, 1.578, 5.079], [3.526, 7.887, 7.285], [7.918, 0.049, 9.435], [5.57, 6.045, 1.564], [2.535, 2.338, 9.65], [7.431, 9.863, 2.5], [9.979, 9.21, 11.091], [5.731, 2.035, 7.683], [8.339, 9.791, 5.571], [6.963, 9.264, 11.149], [0.423, 5.202, 8.386], [1.175, 8.001, 1.584], [3.581, 10.601, 5.274], [4.169, 4.731, 4.604], [9.949, 7.578, 5.306], [8.833, 6.536, 10.912], [9.691, 0.982, 11.146], [6.561, 8.132, 8.27], [2.074, 9.25, 9.992], [0.532, 7.279, 10.198], [3.1, 6.573, 3.253], [3.257, 0.028, 8.054], [7.1, 1.103, 1.3], [2.866, 5.716, 0.72], [3.961, 0.707, 2.025], [9.93, 0.081, 7.286], [4.776, 8.295, 4.238], [0.805, 8.622, 7.535], [11.159, 5.371, 1.243], [1.168, 0.008, 6.513], [5.723, 10.609, 6.912], [0.791, 2.625, 6.172], [5.438, 6.368, 6.506], [10.715, 10.176, 4.623], [0.471, 1.666, 3.545], [0.767, 2.731, 1.152], [3.273, 1.993, 4.444], [10.598, 5.001, 4.386], [9.848, 7.586, 2.663], [1.766, 3.995, 3.403], [4.574, 4.561, 8.438], [9.535, 2.441, 2.325], [9.72, 10.589, 2.168], [9.22, 1.912, 5.269], [2.078, 5.694, 6.088], [8.655, 4.874, 2.511], [7.833, 4.57, 5.198], [3.445, 3.18, 1.303], [9.538, 8.588, 8.332], [4.764, 0.867, 10.441], [8.582, 2.628, 8.104], [2.083, 8.35, 5.072], [1.489, 0.168, 1.734]], "Zr": [[5.304, 1.908, 1.024], [8.192, 7.116, 9.048], [2.595, 9.707, 6.772], [3.795, 6.768, 5.21], [8.997, 9.24, 3.595], [9.686, 1.165, 9.135], [10.952, 0.956, 5.266], [10.187, 9.211, 6.455], [10.505, 7.322, 0.714], [4.501, 1.057, 6.071], [0.04, 9.247, 9.525], [4.833, 6.661, 8.692], [1.566, 6.668, 7.894], [10.781, 0.982, 1.642], [8.192, 10.691, 0.609], [8.729, 6.018, 4.149], [4.015, 4.968, 2.294], [4.519, 2.672, 9.12], [2.551, 3.702, 5.33], [1.562, 1.538, 7.915], [2.399, 1.991, 2.572], [10.84, 3.934, 2.604], [2.692, 7.666, 0.018]]}}, "run_times": ["melt and quench on the learned potential PET-MAD-S 1.6 (with VASP's single points, to correct its pressure), 6 runs (96 to 99 atoms): 5,118 to 7,387 s each on 4 vCPUs (AMD EPYC).", "r²SCAN+rVV10 relaxation in VASP, 6 runs (96 to 99 atoms): 428 to 1,332 s each on 16 vCPUs (AMD EPYC).", "r²SCAN response to a field in VASP, 4 runs (96 to 99 atoms): 2,506 to 4,077 s each on 16 vCPUs (AMD EPYC).", "r²SCAN+rVV10 force constants in VASP, 4 runs (96 to 99 atoms): 618 to 1,264 s each on 16 vCPUs (AMD EPYC).", "r²SCAN+rVV10 elastic constants in VASP, 6 runs (96 to 99 atoms): 937 to 2,206 s each on 16 vCPUs (AMD EPYC, Intel Xeon).", "HSE06 levels in VASP, 4 runs (96 to 99 atoms): 256 to 581 s each on 16 vCPUs (AMD EPYC, Intel Xeon).", "r²SCAN optical spectrum in VASP, 4 runs (96 to 99 atoms): 1,181 to 2,890 s each on 16 vCPUs (AMD EPYC)."]}